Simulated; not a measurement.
{"step": "WCl6* → WCl5* + Cl*", "covered_by": "Si*, 18 in the cell, or 14.5 a nm²", "face": "tetragonal WSi₂(112)", "about": "Part of a network of reactions for the thermal atomic layer deposition of WSi2 on itself. The slab was cut from the crystal at rev-vdW-DF2's lattice (a = 3.226, c = 7.858 Å), and is 8.4 Å thick, with its lowest 57% of atoms held and Si outermost. In rev-vdW-DF2 it had the lowest surface energy of 19 endings of 9 low-index faces that aren't polar, each in its smallest cell, at chemical potentials midway between those of the film's equilibria with its two neighbouring solids. In rev-vdW-DF2's tests of this slab with Cl, CO and an adatom, a finer k-mesh than the energies' moved an energy of adsorption by up to 0.005 eV (0.3%), a wider cell (where the site was the same) by 0.04 eV (2.4%), and more held layers by 0.09 eV (5.5%), where the percentages are of those energies' mean size. Its outer atoms shift off their symmetric places, in patterns that lie within 0.02 eV a cell of one another. The film is taken to be this form of the crystal, though it may grow in another, or be amorphous.", "method": "Plane-wave PAW DFT in our DFT code. rev-vdW-DF2 made the structures and vibrations, from starts that learned potentials proposed, and r²SCAN+rVV10, optB88-vdW and RPBE are single points on those structures. optB88-vdW is close kin to rev-vdW-DF2, so their agreement shows little. RPBE has no dispersion, so it binds large fragments too weakly, to the slab and to each other. A star marks what is adsorbed. Energies are electronic, with no zero-point energy unless they say so. PET-MAD ran with D3 dispersion. The slab is W24Si60, with its lowest 48 atoms held, in a cell of 1.24 nm² by 30 Å, with a dipole correction. Its k-mesh is 2×2 shifted for structures and 3×3 for energies, which are extrapolated from a Gaussian smearing of 0.2 eV. Each energy had a search for lower electronic states. rev-vdW-DF2's also tested for a magnet, and the other methods have spin only where it found one. In a bond or a structure the slab's atoms are marked (s) and the layer's (l), and z is from the slab's highest atom under the layer alone. Atoms count as bonded within 1.22 times the sum of their covalent radii plus 0.1 Å, and hollows of different stacking aren't told apart. Wavenumbers are with the slab held still, so by the reduced mass the stretch of a bond to one of its atoms is too low, by up to about half where that atom is much the lighter. The layer is held still too, so the stretch of a heavy atom's bond to one of its light atoms can be several times too low. The layer serves as the surface. Its atoms stay near their places in the lowest arrangement found in which all touch the slab, and none of the slab's moves by over about 1.8 Å. Each energy is taken against that layer alone. Whatever the equation names is added to the whole layer. Whether such a layer would form, or last at a process's temperature, isn't tested here. Each reactant and product is at its lowest found, in a cell of its own with the whole layer. But WCl6* was sought by landing the free molecule, so a lower form may lie behind a barrier. A path may pass through such a form, and the values still count from the given one.", "the_layer_alone_in_rev-vdW-DF2": {"copies_by_their_bonds": {"Si to 1 Si": 7, "Si to 2 Si and 1 W": 6, "Si to 2 Si": 2, "Si to 1 Si and 1 W": 1, "Si to 3 Si and 1 W": 1, "Si to 3 Si": 1}, "contacts_of_bonding_length_between_copies": {"Si–Si": 27}, "it_rebuilds_the_face": "It moves atoms of the slab by up to about 1.4 Å."}, "search": "The learned potential PET-MAD began 18 scans and 40 guesses with the bonds half made, and refined the lowest. DFT tried 3 of its lowest paths, and a lower one may exist. Moves between sites are taken to be faster than the step.", "known_errors": ["Against 15 barriers of small molecules on Ru, Rh, Ir and NiAl, derived from measurements (three are those of functionals that match molecular beams, one of them RPBE), the mean absolute error was 0.41 eV (46% of the mean size) in rev-vdW-DF2, 0.50 (55%) in r²SCAN+rVV10, 0.35 (39%) in optB88-vdW and 0.16 (18%) in RPBE. On average rev-vdW-DF2 put the 7 from the gas 0.56 eV (77%) too low, the 5 splittings on the surface 0.29 eV (31%) too low and the 3 recombinations 0.28 eV (22%) too high. In rev-vdW-DF2, 29 differences between them of over 0.2 eV (0.87 on average) were 58% off, and 86% had the right sign. So rev-vdW-DF2 missed our pass mark (0.2 eV and 25%, with differences under 50% off and 85% right in sign). RPBE met it. Trends between faces are barely tested. No measured case had a halogen, a precursor or a large ligand, or was on Mo or a silicide.", "In all 26 whole reactions that were checked against tabulated enthalpies (of metal halides, carbonyls and RuO₄), all four methods put the way from the gaseous precursor to the film too far uphill, by a mean 1.6 to 1.9 eV a molecule (47% to 57% of the mean size). Their spread doesn't show this error, and how it's shared among the steps is unknown.", "That check is of clean faces. Among spectators only two values were checked, water's binding among O on Ru and CO's barrier to burning among O on Rh (with 0.44 of a layer, against the measured 0.5), and the mean absolute error was 0.18 eV (20% of the mean size) in rev-vdW-DF2, 0.33 (37%) in r²SCAN+rVV10, 0.18 (21%) in optB88-vdW and 0.27 (30%) in RPBE. These are too few for a pass.", "A lower arrangement may exist. A fragment that is no step's reactant has seldom had such a start.", "Of 161 random states and tops on covered faces, a search twice as long from another seed found one lower by over 0.1 eV for 29 (18%), by 1.12 eV at most, and only a higher one for 25. It found one for 1 of the 2 that had none.", "In 14 random cases with no spin in the narrower cells, VASP's r²SCAN+rVV10 gave the saddles' heights over their two ends within 0.008 eV of this program's on average (1.0% of their mean size), and 0.04 eV at worst."], "outcome": "The top is a saddle that was converged on DFT's forces, with a negative curvature along its mode. DFT relaxations from its two sides gave the structures before and after it. Those could stop at 0.05 eV/Å, so either may be a shelf and no true minimum.", "top_above_the_reactants_eV": {"covered": {"rev-vdW-DF2": 0.07, "r²SCAN+rVV10": 0.03, "optB88-vdW": 0.05, "RPBE": -0.01, "range": "0.08 eV, of values near zero (0.04 eV without RPBE)"}, "clean": {"rev-vdW-DF2": 0.03, "r²SCAN+rVV10": 0.01, "optB88-vdW": 0.02, "RPBE": -0.04}}, "top_above_the_free_molecule_eV": {"clean": {"rev-vdW-DF2": -2.24, "r²SCAN+rVV10": -2.82, "optB88-vdW": -2.4, "RPBE": -1.34}}, "top_above_the_products_eV": {"clean": {"rev-vdW-DF2": 1.63, "r²SCAN+rVV10": 1.65, "optB88-vdW": 1.47, "RPBE": 1.05}}, "reaction_energy_eV": {"clean": {"rev-vdW-DF2": -1.6, "r²SCAN+rVV10": -1.64, "optB88-vdW": -1.46, "RPBE": -1.09}}, "rates": {"about": "By transition-state theory, at kT/h over the highest in free energy of the top and the two sides, with no tunnelling, diffusion or count of equivalent paths. Where two fragments meet, a constant is per site, and is to be multiplied by both coverages. The adsorbate's atoms vibrate harmonically on a rigid slab, with imaginary modes and those under 50 cm⁻¹ raised to that, which understates the entropy of what is loosely bound. They leave out the layer's own vibrations and the entropy of its arrangements.", "°C": [200, 300, 400], "forward": {"rev-vdW-DF2_zero_point_change_to_the_top_eV": 0.0, "rev-vdW-DF2_prefactor_over_the_top_at_300_°C_per_s": "2.7e+12", "log10_rate_constant_per_s": {"rev-vdW-DF2": [11.7, 11.9, 12.0], "r²SCAN+rVV10": [12.1, 12.2, 12.2], "optB88-vdW": [11.9, 12.0, 12.1], "RPBE": [12.5, 12.5, 12.5], "range": [0.8, 0.6, 0.5], "range_without_RPBE": [0.4, 0.3, 0.2]}}, "from_the_gas": {"about": "Of an ideal gas that is trapped at every collision, and then either leaves or takes this step, on 15 sites a nm².", "collisions_per_site_and_s_at_10_Pa": [4100.0, 3700.0, 3400.0], "log10_chance_per_collision": {"rev-vdW-DF2": [0.0, 0.0, 0.0], "r²SCAN+rVV10": [0.0, 0.0, 0.0], "optB88-vdW": [0.0, 0.0, 0.0], "RPBE": [0.0, 0.0, 0.0], "range": [0.0, 0.0, 0.0], "range_without_RPBE": [0.0, 0.0, 0.0]}}}, "in_rev-vdW-DF2": {"apart": {"WCl6*": "Cl to 1 Si (×2)", "WCl5*": "W to 2 Si; Cl to 1 Si (×3)", "Cl*": "Cl to 1 Si"}, "along_the_path": {"before": {"eV_against_the_top_on_the_structures_mesh": -0.08, "parting_W1–Cl5_Å": 2.66, "bonded": "Cl to 1 Si (×2)"}, "top": {"eV_against_the_top_on_the_structures_mesh": 0.0, "parting_W1–Cl5_Å": 3.26, "bonded": "Cl to 1 Si (×2)"}, "after": {"eV_against_the_top_on_the_structures_mesh": -0.19, "parting_W1–Cl5_Å": 4.45, "bonded": "Cl to 1 Si (×2)"}}, "at_the_top": {"bonds_to_the_slab_Å": {"Cl5–Si(l)": [2.12], "Cl7–Si(l)": [2.26]}, "own_bonds_Å": {"W1–Cl2": 2.27, "W1–Cl3": 2.24, "W1–Cl4": 2.28, "W1–Cl6": 2.3, "W1–Cl7": 2.57}, "bader_charge_e": -1.3, "bader_charges_e": {"W1": 1.92, "Cl2": -0.45, "Cl3": -0.41, "Cl4": -0.45, "Cl5": -0.71, "Cl6": -0.52, "Cl7": -0.68}, "work_function_eV": {"the_layer_alone": 4.77, "with_it": 5.37}, "moment_of_the_cell_μB": 1.72, "wavenumbers_cm-1": "28i 17 35 41 56 68 72 91 103 116 119 127 143 150 207 240 302 334 366 377 394", "structure_Å": "W1 0.00 0.00 5.79; Cl2 0.87 1.96 6.55; Cl3 -2.21 0.09 6.16; Cl4 0.59 -1.18 7.65; Cl5 3.00 0.31 4.57; Cl6 0.26 -1.82 4.41; Cl7 -0.37 1.33 3.62; Si(l) 2.70 -0.33 2.56; Si(l) 0.53 0.31 1.82"}}, "notes": ["WCl6* is taken as it lands from the gas, with no full bond from its W to the slab. A form with one may be much lower, and may be the one in which it lands on another face.", "Where a top lies below the reactants or the products, the barrier is only the rise to the higher of those."], "doubts": ["Some of these results are doubtful; see the notes after them."], "notes_on_the_results": {"doubts": ["In rev-vdW-DF2 1 of 4 starts of WCl6* didn't stay as they were. The lowest of those moved an atom of the surface by 1.8 Å, 0.45 eV above the given state.", "In rev-vdW-DF2 1 of 5 starts of WCl6* on the clean face didn't stay as they were. The lowest of those became WCl5* + Cl*, 0.02 eV above the given state, which may be short-lived.", "Cl* moves an atom of the slab or the layer by 1.48 Å, so it doesn't simply lie on the face as that was cut."]}, "run_times": ["a search for a fragment's layers with the learned potential PET-MAD (113 atoms): 3,032 s on 16 vCPUs (AMD EPYC).", "anneals by molecular dynamics, and relaxations with a learned potential, and not DFT (102 atoms): 103 s on one shared H100.", "relaxations with a learned potential, and not DFT (102 atoms): 2 s on one shared H100.", "rev-vdW-DF2 relaxation of a slab in our DFT code, 5 runs (102 atoms): 54 to 123 s each on 16 vCPUs (AMD EPYC).", "rev-vdW-DF2 single point on a slab in our DFT code, with a search for lower electronic states, 3 runs (102 atoms): 35 to 361 s each on 16 vCPUs (AMD EPYC, Intel Xeon).", "a search for a fragment's poses with the learned potential PET-MAD (109 atoms): 890 s on 16 vCPUs (Intel Xeon).", "a search for a step's saddles with the learned potential PET-MAD (109 atoms): 1,907 s on 16 vCPUs (Intel Xeon).", "rev-vdW-DF2 search for a saddle and its ends in our DFT code, with the learned potential PET-MAD choosing the steps (109 atoms): 1,364 s on 16 vCPUs (AMD EPYC).", "r²SCAN+rVV10 single point on a slab in our DFT code, with a search for lower electronic states (102 atoms): 143 s on 16 vCPUs (AMD EPYC).", "optB88-vdW single point on a slab in our DFT code, with a search for lower electronic states (102 atoms): 178 s on 16 vCPUs (Intel Xeon).", "RPBE single point on a slab in our DFT code, with a search for lower electronic states (102 atoms): 34 s on 16 vCPUs (AMD EPYC).", "rev-vdW-DF2 single point on a slab in our DFT code, with a search for lower electronic states (109 atoms): 192 s on 32 vCPUs (AMD EPYC).", "r²SCAN+rVV10 single point on a slab in our DFT code, with a search for lower electronic states (109 atoms): 415 s on 32 vCPUs (AMD EPYC).", "optB88-vdW single point on a slab in our DFT code, with a search for lower electronic states (109 atoms): 155 s on 32 vCPUs (AMD EPYC).", "RPBE single point on a slab in our DFT code, with a search for lower electronic states (109 atoms): 133 s on 32 vCPUs (AMD EPYC).", "rev-vdW-DF2 force constants of an adsorbate by finite differences in our DFT code, 2 runs (109 atoms): 408 to 649 s each on 16 vCPUs (AMD EPYC)."]}